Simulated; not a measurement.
{"formula": "Ca6S5", "space_group": "C2/m", "property": "phonon spectrum", "method": {"name": "harmonic phonons by finite displacements in r²SCAN+rVV10", "program": "The DFT code for the forces and phonopy 4.13 for the interpolation, with our own scripts for the force constants and sums", "known_error": "In our tests of r²SCAN on insulators without moments, the highest optical frequency at Γ, without any longitudinal shift, was typically 1.3% from the measured one (91 crystals) and the entropy at 298 K 1.2% (62), with nine in ten within about 6 and 4%, but one soft polar mode was 30% too low."}, "notes": ["The force constants are from frozen waves at 6 distinct wavevectors, on a superlattice that is at least 13 Å across.", "The LO–TO splitting is from Born charges and ε∞ found by perturbation theory with r²SCAN.", "The optical frequencies at Γ are without the shift of the longitudinal modes.", "The sums over the modes are given whether or not the crystal survives to each temperature, and leave out anharmonicity and thermal expansion.", "An instability between the calculated wavevectors could be missed, as could a weak one to a uniform strain.", "The Debye temperature is that of a Debye spectrum with the same mean frequency, and can lie far from the usual one, which rests on the sound waves.", "The dispersion's lines are in the reciprocal axes of the conventional cell, and run from Γ up to the wave that doubles the primitive cell. A point with * is interpolated, which is least sure for the lowest branches, and can make a real mode imaginary. At ζ = 0 the longitudinal modes have their shift for that direction.", "Wavevectors q are in the reciprocal axes of the conventional cell. After ≡ comes the shortest equivalent one."], "caution": "The crystal's structure or ground state is in some doubt; see the notes after the results.", "structure": {"cell": {"a": 6.927, "b": 11.999, "c": 6.929, "beta": 109.49}, "sites": [["Ca", "4i", 0.2511, 0, 0.7496], ["Ca", "8j", 0.249, 0.334, 0.749], ["S", "2a", 0, 0, 0], ["S", "4g", 0, 0.3328, 0], ["S", "4h", 0, 0.1665, 0.5]], "relaxed_in": "r²SCAN+rVV10", "starting_structure": "a calculated one from the Alexandria database"}, "values": {"has_imaginary_modes": false, "highest_frequency_cm-1": 325, "optical_frequencies_at_gamma_cm-1": [130, 140, 151, 158, 159, 159, 161, 166, 166, 168, 185, 205, 205, 208, 215, 216, 220, 224, 227, 233, 243, 243, 244, 246, 252, 255, 256, 262, 264, 271], "highest_longitudinal_frequency_at_gamma_cm-1": 325, "frequencies_at_zone_boundary_cm-1": {"q = (0, 0, 1/2)": [86, 88, 111, 111, 139, 143, 151, 153, 158, 158, 158, 163, 166, 168, 191, 201, 210, 215, 219, 222, 225, 228, 229, 239, 241, 243, 247, 252, 254, 256, 262, 302, 325], "q = (1, 0, 0) ≡ (0, 1, 0)": [91, 98, 99, 119, 122, 130, 138, 154, 155, 156, 160, 166, 167, 175, 178, 195, 208, 209, 219, 222, 223, 228, 233, 244, 245, 251, 251, 255, 261, 267, 269, 291, 311], "q = (1/2, 1/2, 0)": [92, 98, 104, 124, 134, 137, 143, 145, 151, 155, 160, 167, 171, 185, 186, 195, 204, 210, 220, 226, 232, 233, 240, 241, 241, 245, 245, 248, 259, 260, 268, 286, 306], "q = (1/2, 1/2, 1/2)": [96, 108, 112, 120, 122, 126, 129, 131, 138, 156, 159, 165, 177, 180, 195, 198, 206, 211, 219, 223, 228, 234, 237, 244, 245, 250, 250, 255, 261, 265, 271, 278, 297], "q = (1, 0, 1/2) ≡ (0, 1, 1/2)": [102, 112, 118, 118, 121, 127, 136, 138, 145, 145, 154, 160, 185, 195, 195, 204, 211, 217, 220, 225, 226, 231, 238, 239, 241, 242, 246, 257, 262, 264, 267, 277, 286]}, "dispersion_cm-1": {"(ζ, 0, 0)": {"ζ = 0": [0, 0, 0, 130, 140, 153, 158, 159, 159, 161, 166, 166, 168, 185, 205, 205, 208, 215, 216, 220, 224, 230, 234, 243, 244, 246, 252, 255, 256, 262, 264, 271, 324], "ζ = 1/2*": [94, 97, 114, 115, 130, 135, 141, 145, 154, 157, 158, 160, 163, 190, 200, 202, 211, 211, 222, 223, 227, 228, 230, 237, 240, 245, 250, 252, 254, 265, 269, 278, 312], "ζ = 1": [91, 98, 99, 119, 122, 130, 138, 154, 155, 156, 160, 166, 167, 175, 178, 195, 208, 209, 219, 222, 223, 228, 233, 244, 245, 251, 251, 255, 261, 267, 269, 291, 311]}, "(0, ζ, 0)": {"ζ = 0": [0, 0, 0, 130, 140, 151, 158, 159, 161, 161, 166, 166, 168, 185, 205, 206, 208, 215, 219, 224, 224, 227, 233, 243, 244, 246, 252, 255, 256, 262, 264, 271, 323], "ζ = 1/2*": [48, 56, 85, 128, 132, 142, 144, 152, 154, 156, 166, 168, 169, 174, 189, 207, 211, 215, 216, 218, 229, 231, 236, 245, 247, 249, 255, 256, 260, 261, 266, 270, 319], "ζ = 1": [91, 98, 99, 119, 122, 130, 138, 154, 155, 156, 160, 166, 167, 175, 178, 195, 208, 209, 219, 222, 223, 228, 233, 244, 245, 251, 251, 255, 261, 267, 269, 291, 311]}, "(0, 0, ζ)": {"ζ = 0": [0, 0, 0, 130, 140, 151, 159, 159, 160, 161, 166, 166, 168, 185, 205, 205, 208, 215, 216, 220, 224, 227, 239, 243, 244, 244, 252, 255, 256, 262, 264, 271, 324], "ζ = 1/4*": [50, 51, 80, 129, 130, 151, 153, 155, 159, 160, 162, 162, 167, 184, 204, 206, 215, 216, 218, 220, 223, 225, 226, 241, 242, 244, 248, 254, 255, 256, 261, 293, 325], "ζ = 1/2": [86, 88, 111, 111, 139, 143, 151, 153, 158, 158, 158, 163, 166, 168, 191, 201, 210, 215, 219, 222, 225, 228, 229, 239, 241, 243, 247, 252, 254, 256, 262, 302, 325]}}, "density_of_states": {"bin_width_cm-1": 20, "percent_of_modes": [0, 0, 1, 1, 3, 5, 9, 12, 9, 5, 11, 14, 17, 6, 3, 2, 0]}, "mean_frequency_cm-1": 197, "mean_frequency_by_element_cm-1": {"Ca": 181, "S": 216}, "debye_temperature_of_the_mean_frequency_K": 377, "widest_gap_cm-1": 0, "zero_point_energy_meV_per_atom": 36.6, "vibrational_free_energy_meV_per_atom": {"50 K": 36, "100 K": 34, "200 K": 20, "298 K": -5, "600 K": -123, "1000 K": -339}, "vibrational_entropy_J_per_K_mol_atoms": {"50 K": 1.5, "100 K": 7.5, "200 K": 19.8, "298 K": 28.6, "600 K": 45.3, "1000 K": 57.9}, "isochoric_heat_capacity_J_per_K_mol_atoms": {"50 K": 4.3, "100 K": 13.5, "200 K": 21.0, "298 K": 23.0, "600 K": 24.4, "1000 K": 24.8}, "isochoric_specific_heat_at_298_K_J_per_g_K": 0.632, "mean_on_site_force_constant_N_per_m": {"Ca": 85, "S": 94}, "rms_displacement_along_one_axis_at_298_K_Å": {"Ca": 0.094, "S": 0.089}, "rms_displacement_along_one_axis_at_0_K_Å": {"Ca": 0.051, "S": 0.052}, "rms_displacement_by_axis_at_298_K_Å": {"Ca": {"a": 0.094, "b": 0.093, "c": 0.094}, "S": {"a": 0.089, "b": 0.089, "c": 0.089}}}, "ground_state": {"method": "r²SCAN+rVV10", "program": "dft", "energy_above_hull_meV_per_atom": 44, "magnetic_order": "none"}, "notes_on_the_results": {"notes": ["The zone's boundary is listed only where a wave doubles the cell. The softest mode there has 69% of its kinetic energy on Ca and 31% on S, and moves the atoms mostly along a.", "The spectrum has no gap wider than 6 cm⁻¹.", "The remaining notes are on the crystal's structure and ground state.", "In r²SCAN+rVV10, a gap as narrow as this crystal's is often half the real one, or less."]}, "run_times": {"this_property": ["r²SCAN+rVV10 single point, 90 runs: from 10 s (11 atoms, 6×6×6 k-mesh) to 86 s (22 atoms, 108 k-points) on 16 vCPUs, summing to 44 min.", "r²SCAN DFPT permittivity and Born charges with their ground state (11 atoms, 160 k-points, further k-points of its own for the field's response): 53 s on 16 vCPUs (AMD EPYC).", "phonopy, phonon spectrum and thermal properties from given force constants (11 atoms): 4 s on 4 vCPUs (AMD EPYC).", "phonopy, phonon density of states from given force constants (11 atoms): 2 s on 4 vCPUs (AMD EPYC).", "phonopy, phonon dispersion from given force constants (11 atoms): 2 s on 4 vCPUs (AMD EPYC).", "Together these used 12 vCPU-hours."]}}